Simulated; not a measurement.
{"formula": "Ca2CeThAs4", "space_group": "P2/m", "property": "spin–orbit splittings at the band edges", "method": {"name": "r²SCAN with spin–orbit coupling", "program": "dft", "known_error": "In our tests on 11 semiconductors with no atom heavier than tellurium, r²SCAN's split-off energies were typically 5% under the measured ones (in Carrier and Wei, arXiv:cond-mat/0403409), while its gaps are usually too narrow, and its spin splittings have had only one test against measurement (Sakano et al., arXiv:1205.3005)."}, "notes": ["The bands, and so the gap, were made self-consistent with spin–orbit coupling, with no atom moved.", "The crystal has an inversion, which with time reversal keeps every level twofold, so no band's spins are split.", "Coordinates of k are in the reciprocal axes of the conventional cell.", "The remaining notes are on the crystal's structure and ground state.", "r²SCAN leaves the 4f electron of trivalent Ce at the Fermi level, which can make an insulator a metal. A partly filled 4f shell has several states in r²SCAN, and a calculation can end in one that is up to 0.1 eV per atom above the lowest."], "caution": "The crystal's structure or ground state is in some doubt; see the notes after the results.", "values": {"r²SCAN_gap_without_the_coupling_eV": 0.65, "r²SCAN_gap_with_the_coupling_eV": 0.54, "valence_top_at": "Γ", "conduction_bottom_at": "zone-boundary point k = (0.5, 0, −0.5)", "valence_spin_splitting_meV": 0, "valence_spin_splitting_coefficient_α_eV_Å": 0, "conduction_spin_splitting_meV": 0, "conduction_spin_splitting_coefficient_α_eV_Å": 0}, "structure": {"cell": {"a": 7.257, "b": 4.256, "c": 7.369, "beta": 109.79}, "sites": [["Ca", "1a", 0, 0, 0], ["Ca", "1f", 0, 0.5, 0.5], ["Ce", "1e", 0.5, 0.5, 0], ["Th", "1g", 0.5, 0, 0.5], ["As", "2m", 0.2632, 0, 0.7581], ["As", "2n", 0.2599, 0.5, 0.2498]], "relaxed_in": "r²SCAN+rVV10", "starting_structure": "a calculated one from the Alexandria database"}, "ground_state": {"method": "r²SCAN+rVV10", "program": "dft", "energy_above_hull_meV_per_atom": 1, "magnetic_order": "none"}, "notes_on_the_results": {"notes": ["Without the coupling, the conduction edge at the zone-boundary point k = (0.5, 0, −0.5) has three levels within 163 meV. With it, the second pair of levels there lies 131 meV higher than the first, and the third 276 meV higher. The closest fit to one threefold level has a split-off energy of 176 meV, with the reverse of the coupling's sign in p orbitals. That doesn't count as a value, since they may be unrelated f levels of Ce or Th.", "Without the coupling, the valence edge isn't a threefold level that lies clear of the other bands, so it gets no split-off energy.", "The remaining notes are on the crystal's structure and ground state.", "At its size, the gap in r²SCAN+rVV10 is typically 20 to 40% too narrow, by our tests, and can be under half the real one.", "Its Ce comes out tetravalent, with no moment, which is doubtful in a compound without N, O, F or Cl: in our tests Ce was trivalent in all 30 such compounds that had a gap and a measured structure, though most of their formulas ask for that. So the real crystal, if it exists, may have moments on Ce, and then a narrower gap or none, whatever the method's usual error."]}, "run_times": {"this_property": ["r²SCAN single point, 2 runs (8 atoms): 6 s (48 k-points) and 38 s (200 k-points) on 4 vCPUs.", "r²SCAN single point with band energies (8 atoms, 120 k-points, bands at 185 k-points): 8 s on 16 vCPUs (AMD EPYC).", "r²SCAN single point with band energies (8 atoms, 120 k-points, bands at 10 k-points): 12 s on 4 vCPUs (AMD EPYC).", "r²SCAN+SOC single point with band energies (8 atoms, 80 k-points, with a search for the band edges over many further k-points): 17 s on 16 vCPUs (Intel Xeon).", "Together these used 10 vCPU-minutes."]}}